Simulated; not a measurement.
{"formula": "Sr4(CN2)N2", "space_group": "Pnma", "property": "effective masses", "method": {"name": "r²SCAN without spin–orbit coupling or phonons, as the bare bands' conductivity masses, averaged over each edge's carriers at 300 K", "program": "The DFT code and BoltzTraP2 26.3.1", "known_error": "We have no test on bands as narrow as its holes', whose masses depend strongly on the functional, and whose real carriers often hop as small polarons, while in our tests the electrons' masses of 12 semiconductors were 8% off HSE06's."}, "notes": ["A carrier's mass is the harmonic mean over directions.", "The distance to the next band is the least at one k-point, among the states within 0.1 eV of the edge.", "Coordinates of k are in the reciprocal axes of the conventional cell.", "The remaining notes are on the crystal's structure and ground state.", "The gap in r²SCAN is typically 20 to 30% too narrow, by our tests."], "structure": {"cell": {"a": 12.27, "b": 3.815, "c": 14.417}, "sites": [["Sr", "4c", 0.0946, 0.25, 0.185], ["Sr", "4c", 0.1591, 0.25, 0.7607], ["Sr", "4c", 0.3752, 0.25, 0.4674], ["Sr", "4c", 0.3866, 0.25, 0.9028], ["C", "4c", 0.3515, 0.25, 0.097], ["N", "4c", 0.013, 0.25, 0.8795], ["N", "4c", 0.2204, 0.25, 0.3302], ["N", "4c", 0.2598, 0.25, 0.0622], ["N", "4c", 0.4448, 0.25, 0.1298]], "relaxed_in": "r²SCAN", "starting_structure": "a measured one from the Crystallography Open Database"}, "values": {"electron_mass_mₑ": 0.48, "electron_masses_by_direction_mₑ": {"along b": 0.39, "along c": 0.52, "along a": 0.57}, "electron_density_of_states_mass_mₑ": 0.47, "effective_density_of_conduction_states_at_300_K_per_cm3": 8.1e+18, "conduction_bottom_at": "Γ", "distance_to_the_next_conduction_band_eV": 0.33, "hole_mass_mₑ": 5.4, "hole_masses_by_direction_mₑ": {"along a": 2.2, "along b": 12, "along c": 39}, "hole_density_of_states_mass_mₑ": 8.5, "effective_density_of_valence_states_at_300_K_per_cm3": 6.2e+20, "valence_top_at": "zone-boundary point k = (0, 0.5, 0.5)", "distance_to_the_next_valence_band_eV": 0.0}, "ground_state": {"method": "r²SCAN", "program": "dft", "energy_above_hull_meV_per_atom": 0, "magnetic_order": "none"}, "notes_on_the_results": {"notes": ["Two bands meet at the valence top."]}, "run_times": {"this_property": ["r²SCAN single point with band energies, 6 runs (36 atoms, 12 k-points): from 10 s (bands at 21 k-points) to 87 s (bands at 320 k-points) on 16 vCPUs (AMD EPYC), summing to 4.5 min.", "r²SCAN single point with band energies (36 atoms, 12 k-points, bands at 1 k-point): 20 s on 4 vCPUs (AMD EPYC).", "BoltzTraP2, band interpolation and Boltzmann transport (36 atoms, 16 bands, 328 irreducible k-points): 13 s on 4 vCPUs (AMD EPYC).", "Together these used 73 vCPU-minutes."]}}